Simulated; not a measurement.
{"formula": "Ni2TeSe", "space_group": "R3m", "property": "relaxed structure and formation energy", "method": {"name": "r²SCAN", "program": "dft", "known_error": "On compounds other than oxides and halides in our tests, it missed measured formation enthalpies by 0.06 eV per atom and volumes by 1.6% on average. Its competing phases and elements may have used any of our builds. Put on one zero, their energies agreed within 0.13 meV per atom in nine of ten, but about one magnetic run in fifty ended in another state."}, "notes": ["A learned potential took the relaxation's first steps, and DFT finished it. No distortion of lower symmetry was looked for, except any that an order of spins or orbitals brings, so the crystal may be unstable against one.", "The values with spin–orbit coupling rest on a further run, with no atom moved. All the others leave it out.", "The hull is built from a list of measured and predicted phases of these elements, in the same method. Most of those were relaxed by a learned potential and then loosely by DFT, which in a few left the potential's cell as it was.", "In our tests the cohesive energies of 22 transition metals missed by 0.4 eV per atom on average, and a compound carries its elements' errors in proportion.", "The states at the Fermi level are averaged over about 0.1 eV.", "A label such as Ni1 counts that element's sites, in the structure's order.", "The formation energy is relative to ferromagnetic fcc Ni, trigonal Te and trigonal Se.", "Our list of phases has no other structure of this formula, so none was compared."], "structure": {"cell": {"a": 3.905, "c": 18.32}, "sites": [["Ni", "3a", 0, 0, 0], ["Ni", "3a", 0, 0, 0.4774], ["Te", "3a", 0, 0, 0.6118], ["Se", "3a", 0, 0, 0.1235]], "relaxed_in": "r²SCAN", "before_relaxation": {"source": "a calculated one from the Alexandria database", "space_group": "R3m", "cell": {"a": 3.935, "c": 18.52}, "sites": [["Ni", "3a", 0, 0, 0], ["Ni", "3a", 0, 0, 0.4776], ["Te", "3a", 0, 0, 0.6117], ["Se", "3a", 0, 0, 0.1234]]}}, "values": {"formation_energy_eV_per_atom": -0.174, "energy_above_hull_meV_per_atom": 99, "cohesive_energy_eV_per_atom": 3.7, "band_gap_eV": 0.0, "states_at_fermi_level_per_eV_per_atom": 0.62, "unenhanced_sommerfeld_coefficient_mJ_per_K2_per_mol_of_atoms": 1.46, "density_g_per_cm3": 6.67, "volume_Å3_per_atom": 20.16, "magnetic_order": "none", "formation_energy_with_spin_orbit_eV_per_atom": -0.17, "band_gap_with_spin_orbit_eV": 0.0, "states_at_fermi_level_with_spin_orbit_per_eV_per_atom": 0.63, "dimensions_of_bonding": 3, "is_polar": true, "nearest_neighbours_Å": {"Ni–Se": 2.26, "Ni–Te": 2.46}, "neighbours": {"Ni1": "1 Se at 2.26 Å and 3 Te at 2.47 Å [NiSeTe₃ tetrahedron, angles 105 to 114°]", "Ni2": "3 Se at 2.29 Å and 1 Te at 2.46 Å [NiSe₃Te, with angles of 99 and 117°]", "Te": "4 Ni (1 at 2.46 and 3 at 2.47 Å)", "Se": "4 Ni (1 at 2.26 and 3 at 2.29 Å)"}, "shortest_distances_of_other_pairs_Å": {"Ni–Ni": 3.47}, "lowest_mixture_of_other_formulas": [{"formula": "Ni3Te4", "space_group": "Fd-3m", "share_of_atoms": 0.438, "formation_energy_eV_per_atom": -0.221, "structure_is_by_analogy": true}, {"formula": "Ni3Se2", "space_group": "R32", "share_of_atoms": 0.312, "formation_energy_eV_per_atom": -0.289, "structure_is_from": "the Materials Project"}, {"formula": "NiSe", "space_group": "P6_3/mmc", "share_of_atoms": 0.25, "formation_energy_eV_per_atom": -0.348, "structure_is_from": "the Materials Project"}], "energy_above_that_mixture_meV_per_atom": 99}, "notes_on_the_results": {"notes": ["Through its 3 Te and 1 Se, Ni1 shares corners with 12 Ni (Ni–Se/Te–Ni 99 to 114°). Through its 1 Te and 3 Se, Ni2 shares corners with 12 Ni (Ni–Se/Te–Ni 99 to 117°).", "No lower state came from starting with parallel or opposed spins."]}, "run_times": {"relaxation_and_ground_state": ["The learned potential PET-OMat, first guess at the structure, which DFT may not use (4 atoms): 11 s on 4 vCPUs (AMD EPYC).", "r²SCAN single point, 9 runs: from 9 s (4 atoms, 108 k-points, spin-polarised) to 21 s (4 atoms, 500 k-points, spin-polarised, light settings) on 4 vCPUs (Intel Xeon), summing to 2.4 min.", "r²SCAN single point, 2 runs (8 atoms, 250 k-points, spin-polarised, light settings): 11 to 17 s each on 16 vCPUs (Intel Xeon).", "r²SCAN relaxation (4 atoms, 500 k-points, 4 steps): 16 s on 4 vCPUs (Intel Xeon).", "r²SCAN relaxation (4 atoms, 2,916 k-points, 6 steps): 23 s on 16 vCPUs (Intel Xeon).", "r²SCAN single point with band energies (4 atoms, 675 k-points, bands at 300 k-points): 29 s on 4 vCPUs (Intel Xeon).", "r²SCAN single point with density of states (4 atoms, 2,048 k-points): 46 s on 4 vCPUs (Intel Xeon).", "r²SCAN+SOC single point with density of states (4 atoms, 2,048 k-points): 34 s on 16 vCPUs (Intel Xeon).", "Together these used 39 vCPU-minutes."]}}